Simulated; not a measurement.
{"formula": "SrInF5", "space_group": "C2/c", "property": "band gap under pressure", "method": {"name": "r²SCAN, from cells of slightly less and more volume with the shape and atoms relaxed, at 0 K", "program": "dft", "known_error": "In our tests of r²SCAN on nine mostly stiff crystals without moments, the gap's dE/d ln V was on average 1.0 eV from the measured one and its dE/dP 7 meV per GPa, though a soft crystal's error per GPa can be many times that."}, "notes": ["The remaining notes are on the crystal's structure and ground state.", "The gap of a halide in r²SCAN is typically 25 to 35% too narrow, by our tests."], "values": {"gap_slope_with_pressure_meV_per_GPa": 65.6, "gap_slope_with_log_volume_eV": -4.32, "least_direct_gap_slope_with_log_volume_eV": -4.32, "hydrostatic_bulk_modulus_GPa": 65.8}, "structure": {"cell": {"a": 9.679, "b": 6.948, "c": 8.185, "beta": 115.09}, "sites": [["Sr", "4e", 0, 0.4575, 0.25], ["In", "4a", 0, 0, 0], ["F", "4e", 0, 0.0839, 0.25], ["F", "8f", 0.0089, 0.2977, 0.9716], ["F", "8f", 0.2307, 0.0175, 0.6183]], "relaxed_in": "r²SCAN", "starting_structure": "a calculated one from the Alexandria database"}, "ground_state": {"method": "r²SCAN", "program": "dft", "energy_above_hull_meV_per_atom": 47, "band_gap_eV": 5.99, "magnetic_order": "none"}, "notes_on_the_results": {"notes": ["With 2% less and more volume (steps of 0.02 in ln V), and the shape and atoms relaxed, the pressure changes by +1.36 and −1.27 GPa, which is a bulk modulus of 65.8 GPa. Each 1% of volume changes a by 0.27%, b by 0.38% and c by 0.33%, and the angles too.", "The r²SCAN gap changes by +85 meV when squeezed and by −88 meV when stretched, so dE/d ln V is −4.32 eV and dE/dP is 65.6 meV per GPa.", "The gap stays direct, so the least direct gap has nearly the same slope."]}, "run_times": {"this_property": ["r²SCAN relaxation in a fixed cell, 7 runs (14 atoms, 168 k-points): from 10 s (1 step) to 18 s (4 steps) on 16 vCPUs, summing to 93 s.", "r²SCAN single point with band energies, 3 runs (14 atoms, 45 k-points, bands at 58 k-points): 6 to 8 s each on 16 vCPUs (AMD EPYC), summing to 21 s.", "Together these used 30 vCPU-minutes."]}}